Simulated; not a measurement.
{"formula": "C16H21NOTi", "space_group": "P-1", "property": "orbital make-up of the electronic states", "method": {"name": "r²SCAN+rVV10, with Löwdin's projections of the states", "program": "our DFT code", "known_error": "In our tests on 61 crystals, our DFT code and VASP agreed within 0.05 eV on a centre and 1 point on a share nine times in ten, but another choice of orbitals often changes a share by 10 to 60% of itself, and typically moves a centre by 0.1 eV, or by 0.3 for an early metal's d and 0.7 for a metal's p."}, "notes": ["Our DFT code projects the states on free atoms' orbitals, made orthogonal by Löwdin's method, and our own script averages over energy, so counts and shares are approximate.", "A shell's centre is the mean energy of the middle 80% of its filled states, over all its element's atoms, and its marks are the means around their 10% and 90% points. Its count includes its share of the bonds, so a formally empty shell has one too.", "What a shell has below the lowest energy that is counted, as in the 2s bands of N, O and F, is left out, so its count can be short.", "Energies are from the valence-band top, and states are counted down to −12 eV. A shell may have gaps between its marks, so its centre is a mean and needn't be a level. Weight in a distant band can pull a mark far out, and the centre too.", "The shares of the highest filled and the lowest empty state are means over any states that are degenerate with them. Those within 0.3 eV can differ, since a flatter band nearby can outweigh that state.", "The rest of the states lies in shells that aren't named, such as most elements' outer s, or in no orbital, as between the atoms. Most metals' empty p shells aren't projected on, so their neighbours' counts and shares take in part of that weight.", "The remaining notes are on the crystal's structure and ground state.", "In a crystal of molecules, the gap in r²SCAN+rVV10 was typically 35 to 45% narrower than by G₀W₀ in our tests."], "values": {"filled_shells": {"N 2p": {"electrons_per_atom": 3.7, "centre_eV": -4.2, "lower_mark_eV": -9.1, "upper_mark_eV": -0.3}, "H 1s": {"electrons_per_atom": 0.7, "centre_eV": -5.87, "lower_mark_eV": -9.9, "upper_mark_eV": -3.8}, "Ti 3d": {"electrons_per_atom": 2.3, "centre_eV": -2.01, "lower_mark_eV": -5.3, "upper_mark_eV": -0.8}, "C 2p": {"electrons_per_atom": 2.9, "centre_eV": -5.1, "lower_mark_eV": -9.2, "upper_mark_eV": -1.5}, "O 2p": {"electrons_per_atom": 4.1, "centre_eV": -6.14, "lower_mark_eV": -9.2, "upper_mark_eV": -2.5}}, "shares_within_0.3_eV_of_the_valence_band_top_percent": {"C 2p": 55, "N 2p": 30, "Ti 3d": 8, "O 2p": 3, "H 1s": 3, "the rest": 2}, "shares_within_0.3_eV_of_the_conduction_band_bottom_percent": {"Ti 3d": 74, "C 2p": 17, "H 1s": 4, "N 2p": 1, "the rest": 4}, "shares_of_the_highest_filled_state_percent": {"C 2p": 57, "N 2p": 29, "Ti 3d": 6, "O 2p": 3, "H 1s": 3, "the rest": 2}, "shares_of_the_lowest_empty_state_percent": {"Ti 3d": 76, "C 2p": 15, "H 1s": 5, "the rest": 4}}, "structure": {"cell": {"a": 8.8, "b": 8.897, "c": 10.054, "alpha": 112.43, "beta": 91.08, "gamma": 104.85}, "sites": [["N", "2i", 0.0136, 0.0223, 0.2794], ["H", "2i", 0.0217, 0.7061, 0.4807], ["H", "2i", 0.0166, 0.5214, 0.8197], ["H", "2i", 0.0972, 0.1641, 0.0281], ["H", "2i", 0.1544, 0.6516, 0.5772], ["H", "2i", 0.1353, 0.8763, 0.8071], ["H", "2i", 0.2112, 0.8477, 0.5584], ["H", "2i", 0.2399, 0.6055, 0.1227], ["H", "2i", 0.2222, 0.6282, 0.3062], ["H", "2i", 0.2348, 0.3903, 0.4939], ["H", "2i", 0.1948, 0.8181, -0.0052], ["H", "2i", 0.3098, 0.6093, 0.847], ["H", "2i", 0.3141, 0.0972, 0.7546], ["H", "2i", 0.3798, 0.0218, 0.4647], ["H", "2i", 0.3485, -0.0203, -0.0262], ["H", "2i", 0.3769, 0.775, 0.2703], ["H", "2i", 0.4134, 0.2883, 0.0783], ["H", "2i", 0.39, 0.8695, 0.0778], ["H", "2i", 0.4553, 0.2423, 0.509], ["H", "2i", 0.4575, 0.398, 0.8156], ["H", "2i", 0.4994, 0.4281, 0.366], ["H", "2i", 0.5175, 0.0963, 0.3608], ["Ti", "2i", 0.2416, 0.0769, 0.2509], ["C", "2i", 0.0024, 0.2602, 0.7698], ["C", "2i", 0.046, 0.8369, 0.7136], ["C", "2i", 0.0809, 0.4285, 0.8045], ["C", "2i", 0.0828, 0.1366, 0.7504], ["C", "2i", 0.1077, 0.2745, 0.2688], ["C", "2i", 0.1124, 0.7558, 0.5742], ["C", "2i", 0.1674, 0.2367, 0.1335], ["C", "2i", 0.2395, 0.3572, 0.3791], ["C", "2i", 0.2551, 0.6955, 0.2357], ["C", "2i", 0.247, 0.4774, 0.8196], ["C", "2i", 0.2487, 0.1889, 0.7678], ["C", "2i", 0.3018, 0.9237, 0.0492], ["C", "2i", 0.3345, 0.299, 0.1602], ["C", "2i", 0.3291, 0.3584, 0.8021], ["C", "2i", 0.3793, 0.3725, 0.3115], ["C", "2i", 0.4154, 0.1176, 0.4197], ["O", "2i", 0.1599, 0.8088, 0.2508]], "relaxed_in": "r²SCAN+rVV10", "starting_structure": "a measured one from the Crystallography Open Database"}, "ground_state": {"method": "r²SCAN+rVV10", "program": "our DFT code", "energy_above_hull_meV_per_atom": 235, "magnetic_order": "none"}, "notes_on_the_results": {"notes": ["The remaining notes are on the crystal's structure and ground state.", "Its volume ends 6% smaller than in the measured structure from which it began. The calculation leaves out thermal and zero-point expansion."]}, "run_times": {"this_property": ["Our DFT code, r²SCAN+rVV10 single point with density of states (80 atoms, 36 k-points, 294-point k-mesh for the density of states): 2.4 min on 16 vCPUs (AMD EPYC)."]}}